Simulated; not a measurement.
{"formula": "W3Mn20C6", "space_group": "R-3m", "property": "orbital make-up of the electronic states", "method": {"name": "r²SCAN, with Löwdin's projections of the states", "program": "our DFT code", "known_error": "In our tests on 61 crystals, our DFT code and VASP agreed within 0.05 eV on a centre and 1 point on a share nine times in ten, but another choice of orbitals often changes a share by 10 to 60% of itself, and typically moves a centre by 0.1 eV, or by 0.3 for an early metal's d and 0.7 for a metal's p."}, "notes": ["Our DFT code projects the states on free atoms' orbitals, made orthogonal by Löwdin's method, and our own script averages over energy, so counts and shares are approximate.", "A shell's centre is the mean energy of the middle 80% of its filled states, over all its element's atoms, and its marks are the means around their 10% and 90% points. Its count includes its share of the bonds, so a formally empty shell has one too.", "Energies are from the Fermi level, and states are counted down to −12 eV, or −17 for W 5d and C 2p. A shell may have gaps between its marks, so its centre is a mean and needn't be a level. Weight in a distant band can pull a mark far out, and the centre too.", "Densities of states are of both spins, and are converged to about 5%, except beside narrow peaks and in dips. Those at the Fermi level are averaged over about 0.1 eV, so beside a steep edge they take in its tail.", "The rest of the states lies in shells that aren't named, such as most elements' outer s, or in no orbital, as between the atoms. Most metals' empty p shells aren't projected on, so their neighbours' counts and shares take in part of that weight.", "These states are calculated without spin–orbit coupling, which would split W 5d.", "The remaining notes are on the crystal's structure and ground state.", "A non-collinear magnetic order, of which none was calculated, may be lower.", "The magnetic orders were compared without spin–orbit coupling, which is strong on W, and can change which is lowest.", "r²SCAN can give a metal moments that are too large, or that the real one lacks, and can choose the wrong order."], "caution": "The crystal's structure or ground state is in some doubt; see the notes after the results.", "values": {"filled_shells": {"W 5d": {"electrons_per_atom": 5.0, "centre_eV": -2.97, "lower_mark_eV": -5.1, "upper_mark_eV": -1.2}, "Mn 3d": {"electrons_per_atom": 5.7, "centre_eV": -2.58, "lower_mark_eV": -5.0, "upper_mark_eV": -0.7}, "C 2p": {"electrons_per_atom": 3.5, "centre_eV": -5.2, "lower_mark_eV": -7.0, "upper_mark_eV": -2.5}}, "states_at_the_fermi_level_per_eV_per_atom": 0.61, "mean_states_per_eV_per_atom_in_ranges_from_the_fermi_level": {"−1.5 to 0 eV": 0.9, "−0.3 to 0 eV": 0.47, "0 to 0.3 eV": 0.71, "0 to 1.5 eV": 0.82}, "shares_at_the_fermi_level_percent": {"Mn 3d": 79, "W 5d": 8, "C 2p": 4, "the rest": 10}, "states_at_the_fermi_level_per_eV_per_atom_of_its_element": {"W 5d": 0.44, "Mn 3d": 0.69, "C 2p": 0.11}}, "structure": {"cell": {"a": 7.637, "c": 18.561}, "sites": [["W", "3a", 0, 0, 0], ["W", "6c", 0, 0, 0.2512], ["Mn", "6c", 0, 0, 0.3896], ["Mn", "18f", 0.3396, 0, 0], ["Mn", "18h", 0.1134, 0.8866, 0.8834], ["Mn", "18h", 0.157, 0.843, 0.461], ["C", "18h", 0.1418, 0.8582, 0.5687]], "relaxed_in": "r²SCAN", "starting_structure": "a calculated one from the Materials Project"}, "ground_state": {"method": "r²SCAN", "program": "our DFT code", "energy_above_hull_meV_per_atom": 167, "magnetic_order": "antiferromagnetic", "kind_of_order_is_decided_in_this_method": false}, "notes_on_the_results": {"notes": ["Within 1.5 eV of the Fermi level the density of states, per eV and atom and averaged over about 0.1 eV, is highest (1.34) at −1.40 eV. Within 1.5 eV of the Fermi level it is lowest (0.44) at −0.15 eV.", "The remaining notes are on the crystal's structure and ground state.", "The crystal's relaxation began in space group Fm-3m with 29 atoms in the primitive cell, and didn't keep that symmetry.", "The magnetic order is undecided, since the lowest states are too close to rank with confidence."]}, "run_times": {"this_property": ["Our DFT code, r²SCAN single point with density of states (58 atoms, 6×6×6 k-mesh, 10×10×10 k-mesh for the density of states, spin-polarised): 12 min on 16 vCPUs (AMD EPYC)."]}}